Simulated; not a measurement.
{"formula": "Pd6BiSe2", "space_group": "I4mm", "property": "Bader charges", "method": {"name": "r²SCAN, with Bader's analysis of the density", "program": "our DFT code", "known_error": "In our tests on over 100 crystals, our DFT code's and VASP's mean charges of an element differed by 0.01 e in the median, and by about 0.3 e at most, in perchlorates, where our DFT code's match a calculation with all the electrons."}, "notes": ["Sites are numbered by element in the order of the structure's list, and are given only where an element's atoms differ by 0.05 e or more.", "A Bader charge is not an oxidation state: in a salt it's usually smaller, and in an alloy it also counts how the atoms share the space.", "Our own script averages the atoms' charges, and gives any maximum of the density on a bond between two like atoms of a non-metal or metalloid to those atoms.", "Electrons between the atoms, as in an electride, count as an atom's unless the density has a maximum there.", "The values leave out spin–orbit coupling."], "structure": {"cell": {"a": 4.089, "c": 19.923}, "sites": [["Pd", "2a", 0, 0, 0], ["Pd", "2a", 0, 0, 0.2964], ["Pd", "4b", 0, 0.5, 0.1036], ["Pd", "4b", 0, 0.5, 0.3963], ["Bi", "2a", 0, 0, 0.4993], ["Se", "2a", 0, 0, 0.1752], ["Se", "2a", 0, 0, 0.8186]], "relaxed_in": "r²SCAN", "starting_structure": "a calculated one, made by putting other elements into a structure from the Materials Project or the Crystallography Open Database and relaxing it with the learned potential PET-OMat"}, "values": {"mean_charges_e": {"Pd": -0.06, "Bi": 0.65, "Se": -0.16}, "charges_of_unlike_sites_e": {"Pd1": -0.24, "Pd2": 0.1, "Pd3": -0.03, "Pd4": -0.07}, "mean_basin_volumes_Å3": {"Pd": 17.1, "Bi": 18.9, "Se": 22.5}}, "ground_state": {"method": "r²SCAN", "program": "our DFT code", "energy_above_hull_meV_per_atom": 61, "magnetic_order": "none"}, "run_times": {"this_property": ["Our DFT code, r²SCAN single point with Bader charges (9 atoms, 576 k-points): 35 s on 4 vCPUs (AMD EPYC)."]}}